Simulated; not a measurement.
{"formula": "Na3AmI6", "space_group": "C2", "property": "effective masses", "method": {"name": "r²SCAN+rVV10 without spin–orbit coupling or phonons, as the bare bands' conductivity masses, averaged over each edge's carriers at 300 K", "program": "The DFT code and BoltzTraP2 26.3.1"}, "notes": ["A carrier's mass is the harmonic mean over directions.", "The distance to the next band is the least at one k-point, among the states within 0.1 eV of the edge.", "The masses are averaged over magnetic domains.", "The moments are held in their order, which a real crystal may have lost at 300 K. Another order, even of nearly the same energy, can halve or double a heavy mass.", "Values are capped at 50 mₑ. A heavier mass is only rough, and the interpolation's noise can make it far too light.", "In reality an actinide's 5f bands are much changed by spin–orbit coupling and by correlation, which are left out, so the figures for any edge that is made of them are only a rough guide.", "The remaining notes are on the crystal's structure and ground state.", "Nearly all the compounds of Am from which the hull is built are copies of like elements' compounds, so a missing competing phase is likelier than usual.", "A partly filled 5f shell has several states in r²SCAN, and a calculation can end in one that is up to 0.1 eV per atom above the lowest, with another gap and another ranking of the magnetic orders. In our tests against measurement, r²SCAN bound trivalent americium too weakly, by about 0.8 eV for each Am atom, and tetravalent by 0.4. So it can make americium divalent where it really isn't.", "The ground state's moments on americium are the spins alone, without the orbital moments that spin–orbit coupling brings. In trivalent americium, the usual kind, the orbital moment cancels the spin, so americium may really have no moment.", "r²SCAN puts the filled 5f levels of americium too high and the empty ones too low, so the real gap may be much wider than r²SCAN's, as it was by 1.5 to 2 eV in our tests of three dioxides.", "r²SCAN+rVV10 can choose the wrong magnetic order, or give one to a crystal that really has none."], "caution": "Some of these results are doubtful; see the notes after them.", "values": {"electron_mass_mₑ": 13, "electron_masses_by_direction_mₑ": {"at 8° from [101]": 5.7, "along b": 23, "at 5° from [10−1]": "over 50"}, "electron_density_of_states_mass_mₑ": 9.7, "effective_density_of_conduction_states_at_300_K_per_cm3": 7.5e+20, "distance_to_the_next_conduction_band_of_its_spin_eV": 2.73, "hole_mass_mₑ": 4.5, "hole_masses_by_direction_mₑ": {"at 13° from [101]": 2.6, "along b": 4.7, "at 15° from [10−1]": 15}, "hole_density_of_states_mass_mₑ": 4.0, "effective_density_of_valence_states_at_300_K_per_cm3": 2e+20, "distance_to_the_next_valence_band_of_its_spin_eV": 0.0}, "structure": {"cell": {"a": 7.866, "b": 13.573, "c": 7.602, "beta": 110.25}, "sites": [["Na", "2a", 0, 0, 0], ["Na", "2a", 0, 0.3361, 0], ["Na", "2b", 0, 0.8365, 0.5], ["Am", "2a", 0, 0.6668, 0], ["I", "4c", 0.2463, 0.8302, 0.2487], ["I", "4c", 0.2444, 0.6683, 0.7561], ["I", "4c", 0.2476, 0.5047, 0.249]], "relaxed_in": "r²SCAN+rVV10", "starting_structure": "a guess, made by putting other elements into another crystal's structure, with its cell estimated from like compounds, by learned potentials and a fit to DFT's volumes"}, "ground_state": {"method": "r²SCAN+rVV10", "program": "dft", "energy_above_hull_meV_per_atom": 19, "magnetic_order": "antiferromagnetic", "kind_of_order_is_decided_in_this_method": false}, "notes_on_the_results": {"notes": ["Electrons: 5.65 mₑ at 8° from [101], 22.7 along b and 54 at 5° from [10−1], with a harmonic mean of 12.5. Their density-of-states mass, with all bands and valleys, is 9.65 mₑ. At the edge's own wavevector, the next band of its spin lies 2.80 eV higher. Among the states within 0.1 eV of the edge, that vertical distance falls to about 2.73 eV.", "The gap of these bands, 0.38 eV, is well under HSE06's, 1.78, so their edges may be other states than the real ones, or have other shapes.", "The magnetic cell is twice as large as the crystal's primitive cell. That folds the bands, so the next band can be the same one, brought from another wavevector.", "The remaining notes are on the crystal's structure and ground state.", "The magnetic order is undecided, since the lowest states are too close to rank with confidence. The spins lie 7.6 Å or more apart and hardly couple, so they would be paramagnetic at all but the lowest temperatures.", "The gap depends on the order: in r²SCAN+rVV10 and on the same k-points, another state, with a net moment of 6.0 μB per formula unit, has a gap that is 0.14 eV narrower.", "The ground state's band edges weren't searched for again with spin–orbit coupling, so its gap with that may be too wide."], "on_the_method": {"known_error": "We have no test on magnets or on bands as narrow as its electrons' and holes', whose masses depend strongly on the functional, and whose real carriers often hop as small polarons."}}, "run_times": {"this_property": ["r²SCAN+rVV10 single point with band energies, 6 runs (20 atoms, 72 k-points, spin-polarised): from 8.8 min (bands at 1 k-point) to 25 min (bands at 233 k-points) on 16 vCPUs, summing to 90 min.", "BoltzTraP2, band interpolation and Boltzmann transport (20 atoms, 10 bands, 334 irreducible k-points): 4 s on 4 vCPUs (AMD EPYC).", "Together these used 24 vCPU-hours."]}}